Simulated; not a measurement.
{"what": "the Si 2p and O 1s XPS lines at a defect", "defect": "a dangling bond on Si, backed by three Si", "place": "0.7 Å into the Si from interface 1, the upper (001) face of Si under SiO₂", "stack": "La-doped HfO₂/SiO₂ on Si(001)", "series": ["XPS lines: the dangling bonds of one stack, in a stack of La-doped HfO₂/SiO₂ on Si(001)"], "model": "The clean cell has 287 atoms and is 10.9 × 10.9 Å in the plane. It repeats 16 Å of Si, 6 Å of amorphous SiO₂, 11 Å of amorphous HfO₂ and 6 Å of amorphous SiO₂, with no vacuum. The cell is a periodic stack of 16 Å of Si(001), at its own r²SCAN lattice in the plane, and 11 Å of amorphous HfO₂, of about 9.0 g/cm³, with 6 Å of amorphous SiO₂ between them on each side. Two La atoms (1.7×10¹⁴ cm⁻²) lie at each interface of the SiO₂ with the HfO₂, as a dipole layer. The channel's two faces have 24 Si–O and 4 Si–H bonds, and 2 Si–Si between their own atoms. The film has just enough oxygen to close every shell. The learned potentials NEP89 and PET-MAD melted the film and cooled it over about 160 ps, with restraints that kept the faces' chosen bonds, the layers and a small dipole, and kept it from crystallising. It was chosen from several such quenches for a clean gap and a weak field in the channel, in r²SCAN. r²SCAN made and undid 24 defects in it, to let it settle, and relaxed its atoms and its period. A real interface has many local structures, and this is only one model.", "method": "XPS binding energies by ΔSCF in VASP 6.6.1, with plane waves to 420 eV and PAW potentials, in the screened hybrid HSE06, the meta-GGA r²SCAN and the GGA PBEsol, each self-consistent. A binding energy is the total energy with one core electron taken from one atom, less the ground state's, with the atoms held. The valence electrons relax about the hole. The hole is spherical and has no spin, and the other core electrons are frozen, so there are no multiplets, spin–orbit splittings, satellites or widths. The structures were relaxed beforehand in our DFT code's HSE06. The runs have the one k-point (¼, ¼, ¼). The electron leaves the cell, and the hole's periodic images are removed by this study's own solution of Komsa and Pasquarello's model, with the layers' calculated optical permittivities. That leaves a lone hole at its nearest interface, with the thick layer on each side going on for ever, and with any layer of under 8.5 Å between them as it is. No layer has free carriers. The defect has the lowest form that a search found near its site, from starts that were built by rule or proposed by learned potentials. It's named as it was built, and its bonds show what it became. Only a few of the added and near atoms have a hole. Most near ones were picked for a bond to an added atom or for the largest change of their potential in our DFT code, so they aren't typical. Each charge has the spin that a search for lower electronic states found in our DFT code, and keeps it with the hole. Of the charges that stayed at the defect, those given are up to three that HSE06 has lowest as the Fermi level crosses the gap of Si, with the one at its top, and the neutral one of a bare O vacancy. None under −4 was tried, and those over +4 only for some impurities and added protons. The defect's own images are removed by that model too, with static permittivities, and its cell is lined up with the clean stack at the far atoms. The PAW files are H, Hf_sv_GW, La, O and Si_GW. VASP's warning from BRMIX comes once, as a charged cell's run starts from neutral atoms' densities, and is harmless there. Where mixing didn't settle, a run went on by direct minimisation, and any error from FEXCP is that first try's.", "known_errors": "Against measurements, this study's HSE06 values (r²SCAN's at metals) were off on average by 0.32 eV (28.4%) in 55 shifts of atoms at interfaces or defects (with the right sign in 50 of the 51 of 0.3 eV or more), 0.33 eV (12.1%) in 16 shifts between layers (with the right sign in 16 of the 16 of 0.3 eV or more) and 0.42 eV (42% of a typical shift of 1 eV) in 38 lines counted from another element's or from a metal's Fermi level. Our marks are 25% with nine right signs in ten for each of the first two groups, and 0.5 eV for the third. By those, the first misses. Without GeO₂'s values, whose miss led us to change Ge's PAW file, the first group was 0.29 eV (26.6%) off, and the first misses. 49 more measured values have no calculated one. A measured peak's assignment to a bonding is itself often inferred, and some were measured on another shell, as Ga's and Ge's 3d. Of the shifts in the first two groups, Si's 36 were 0.20 eV (10.8%) off; O's 12 were 0.50 eV (32.1%) off. As a test of the frozen core, HSE06's shifts between gas molecules were set against all-electron ΔSCF in PySCF: Si 2p was, on average over 5 shifts, 0.26 eV (12%) too large; O 1s was, on average over 15 shifts, 0.02 eV (1%) off. In r²SCAN, a cell of twice the area moved six shifts in three clean stacks by up to 0.04 eV (4% of a shift of 1 eV), and a 4 × 4 mesh of k-points by up to 0.01. A shift between two layers includes this model's interface dipole. Its error can only be judged from the band offsets, which have the functional's own error too. Over this study's defects the size checks average 0.02, 0.03 and 0.07 eV at charges 0, ±1 and ±2 (about 9, 3 and 6% of the initial-state changes), though far-reaching forms have none. At ±3 and ±4, where few have one, the correction for the defect's images averages 0.4 eV (25%). No higher charge has one, so those are the least sure. ", "notes": ["An unpaired electron splits the lines of the atoms that it lies on, and the values are of the mean.", "No value is given where it wasn't run, as r²SCAN's hole had drawn electrons into an empty level. That is so in HSE06 for Si89 in charge +1 and Si89 in charge 0.", "No value is given where the hole pulls an empty level under the filled ones, and draws electrons into it, which sudden photoemission need not do. That is so in r²SCAN and PBEsol for Si89 in charge +1, O101 in charge +1 and Si89 in charge 0, and in PBEsol for O101 in charge 0.", "No hole was made on La, as in tests that pulled its empty 4f shell under the filled levels, and didn't converge."], "conventions": "A shift is positive where the binding energy is higher, and counts from a layer's mean line in the clean stack: Si 2p from that of the Si and O 1s from that of the amorphous SiO₂ between interfaces 1 and 2. A mean line is that of the layer's regular inner atoms, with their mean initial state and the mean screening of up to three of them. A shift's initial-state part is that of the core's Kohn–Sham level in the ground state, and its final-state part is the rest, which comes from how the hole is screened. Each binding energy is calculated as a difference from the same line in a gas, and put on an absolute scale by the measured Si 2p at 107.3 eV in SiH₄ (as given in Ozaki, arXiv:1607.05544, 2016) and O 1s at 539.9 eV in H₂O (as given in Huang, J. Chem. Theory Comput., 20, 7990, 2024). A shift uses no measured value. The valence edge of Si is its bulk's, at the layer's middle in the clean stack, in each functional's own bands, and a crystal's includes spin–orbit coupling. Its distance from this cell's last filled level is our DFT code's, with r²SCAN's for PBEsol. A measurement from the Fermi level is higher by that level's height over the edge. An IAO charge is an atom's charge in our DFT code's intrinsic atomic orbitals, in HSE06, without the hole. Atoms keep their numbers in the clean stack. A depth counts from the plane that divides two layers, which an interface's own atoms can lie on either side of. Interface 1 is the upper (001) face of Si under SiO₂. Interface 2 is the first interface of SiO₂ with HfO₂. Interface 3 is the second interface of SiO₂ with HfO₂. Interface 4 is the lower (001) face of Si under SiO₂. Added atoms follow the last. A change is an atom's binding energy with the defect, less its own in the clean stack. Places in Å count from the defect's centre, with z across the layers. In the model of the images the defect is three Gaussian charges of either sign, at that centre and 4 Å above and below it, which add up to its own and are fitted to the far atoms' levels. A size check is what a cell of twice the area, relaxed again, would add to a line's initial-state part, going by the potential at that atom in our DFT code's HSE06. The values don't include it.", "mean_lines_of_the_clean_stack": [{"line": "Si 2p", "layer": "Si", "inner_atoms": 64, "of_which_a_hole_counts_in_the_mean": 1, "shift_eV": "the zero", "Si 2p binding energy from the valence edge of Si, eV": {"HSE06": 99.15, "r²SCAN": 99.28, "PBEsol": 99.59}, "standard_deviation_of_their_initial_state_shifts_in_PBEsol_eV": 0.07, "slope_of_the_layer's_initial_state_shifts_along_z_in_PBEsol_eV_per_nm": 0.04, "part of the line that is screening by the other layers, in the continuum model, eV": 0.02}, {"line": "Si 2p", "layer": "amorphous SiO₂ between interfaces 1 and 2", "inner_atoms": 10, "of_which_a_hole_counts_in_the_mean": 3, "shift_eV": {"HSE06": 3.79, "r²SCAN": 3.88, "PBEsol": 3.49}, "Si 2p binding energy from the valence edge of Si, eV": {"HSE06": 102.93, "r²SCAN": 103.16, "PBEsol": 103.09}, "standard_deviation_of_their_initial_state_shifts_in_PBEsol_eV": 0.25, "slope_of_the_layer's_initial_state_shifts_along_z_in_PBEsol_eV_per_nm": 0.08, "part of the line that is screening by the other layers, in the continuum model, eV": -0.59}, {"line": "O 1s", "layer": "amorphous SiO₂ between interfaces 1 and 2", "inner_atoms": 15, "of_which_a_hole_counts_in_the_mean": 3, "shift_eV": "the zero", "O 1s binding energy from the valence edge of Si, eV": {"HSE06": 532.13, "r²SCAN": 532.43, "PBEsol": 532.57}, "standard_deviation_of_their_initial_state_shifts_in_PBEsol_eV": 0.16, "slope_of_the_layer's_initial_state_shifts_along_z_in_PBEsol_eV_per_nm": 0.08, "part of the line that is screening by the other layers, in the continuum model, eV": -0.53}, {"line": "O 1s", "layer": "amorphous HfO₂", "inner_atoms": 26, "of_which_a_hole_counts_in_the_mean": 3, "shift_eV": {"HSE06": -2.17, "r²SCAN": -2.19, "PBEsol": -2.09}, "O 1s binding energy from the valence edge of Si, eV": {"HSE06": 529.96, "r²SCAN": 530.24, "PBEsol": 530.49}, "standard_deviation_of_their_initial_state_shifts_in_PBEsol_eV": 0.27, "slope_of_the_layer's_initial_state_shifts_along_z_in_PBEsol_eV_per_nm": 0.19, "part of the line that is screening by the other layers, in the continuum model, eV": 0.0}, {"line": "Si 2p", "layer": "amorphous SiO₂ between interfaces 3 and 4", "inner_atoms": 10, "of_which_a_hole_counts_in_the_mean": 3, "shift_eV": {"HSE06": 3.65, "r²SCAN": 3.74, "PBEsol": 3.37}, "Si 2p binding energy from the valence edge of Si, eV": {"HSE06": 102.8, "r²SCAN": 103.03, "PBEsol": 102.96}, "standard_deviation_of_their_initial_state_shifts_in_PBEsol_eV": 0.31, "slope_of_the_layer's_initial_state_shifts_along_z_in_PBEsol_eV_per_nm": -0.04, "part of the line that is screening by the other layers, in the continuum model, eV": -0.53}, {"line": "O 1s", "layer": "amorphous SiO₂ between interfaces 3 and 4", "inner_atoms": 14, "of_which_a_hole_counts_in_the_mean": 3, "shift_eV": {"HSE06": -0.21, "r²SCAN": -0.22, "PBEsol": -0.2}, "O 1s binding energy from the valence edge of Si, eV": {"HSE06": 531.92, "r²SCAN": 532.21, "PBEsol": 532.37}, "standard_deviation_of_their_initial_state_shifts_in_PBEsol_eV": 0.18, "slope_of_the_layer's_initial_state_shifts_along_z_in_PBEsol_eV_per_nm": -0.04, "part of the line that is screening by the other layers, in the continuum model, eV": -0.53}], "the_same_atoms_in_the_clean_stack": [{"atom": "Si89", "place": "0.6 Å into the Si from interface 1", "bonds_angstrom": {"H100": 1.477, "Si86": 2.331, "Si83": 2.335, "Si90": 2.406}, "iao_charge": 0.07, "Si 2p shift, eV": {"HSE06": 0.01, "r²SCAN": 0.02, "PBEsol": -0.02}, "parts_of_PBEsol's_shift_eV": {"initial_state": -0.24, "final_state": 0.22}}, {"atom": "O101", "place": "1.4 Å into the amorphous SiO₂ from interface 1", "bonds_angstrom": {"Si240": 1.65, "Si90": 1.678}, "bond_angles_degrees": [132], "iao_charge": -0.89, "O 1s shift, eV": {"HSE06": -0.86, "r²SCAN": -0.87, "PBEsol": -0.85}, "parts_of_PBEsol's_shift_eV": {"initial_state": -0.01, "final_state": -0.84}}], "with_the_defect": [{"charge": "+1", "net_spin_moment_mu_B": 0, "Fermi levels at which our DFT code's HSE06 has it lowest of the charges that stayed at the defect, in eV over the valence edge of Si where that layer comes nearest, in a gap of 1.13 eV": [0.0, 0.02], "place": "1.0 Å into the Si from interface 1", "atoms_with_a_hole": [{"atom": "Si89", "which": "0.0 Å from the defect's centre", "place": "1.0 Å into the Si from interface 1", "bonds_angstrom": {"Si86": 2.283, "Si83": 2.308, "Si90": 2.401}, "bond_angles_degrees": [115, 116, 121], "iao_charge": 0.24, "size_check_eV": -0.04}, {"atom": "O101", "which": "3.3 Å from the defect's centre", "place": "1.3 Å into the amorphous SiO₂ from interface 1", "bonds_angstrom": {"Si90": 1.652, "Si240": 1.663}, "bond_angles_degrees": [134], "iao_charge": -0.88, "O 1s shift, eV": {"HSE06": -0.58}, "change_eV": {"HSE06": 0.28}, "size_check_eV": 0.0}], "near_atoms_angstrom": {"Si89": [0.0, 0.0, 0.0], "Si86": [-1.99, 0.85, -0.72], "Si83": [0.86, -1.94, -0.91], "Si90": [1.65, 1.61, 0.66], "Si73": [-0.49, 2.14, -2.1], "Si74": [2.3, -0.59, -2.19], "O101": [1.59, 1.7, 2.31], "Si81": [0.89, 3.44, -0.68], "Si82": [3.51, 0.75, -0.65], "Si65": [0.87, 0.76, -3.49], "O238": [-0.1, 0.1, 3.69], "O203": [2.24, -0.68, 2.88], "Si240": [1.46, 0.58, 3.53], "Si78": [-3.2, -0.6, -2.15], "Si75": [-0.53, -3.3, -2.25], "Si92": [2.06, -3.5, 0.39], "Si94": [-3.6, 2.01, 0.62]}, "PBEsol's initial-state changes of the near atoms' lines, with no hole, eV": {"Si89 2p": 1.33, "Si86 2p": 0.6, "Si83 2p": 0.58, "Si90 2p": 0.44, "Si73 2p": 0.58, "Si74 2p": 0.42, "O101 1s": 0.35, "Si81 2p": 0.35, "Si82 2p": 0.36, "Si65 2p": 0.33, "O238 1s": 0.17, "O203 1s": 0.23, "Si240 2p": 0.17, "Si78 2p": 0.35, "Si75 2p": 0.34, "Si92 2p": 0.45, "Si94 2p": 0.36}}, {"charge": "0", "net_spin_moment_mu_B": 1, "hirshfeld_spins_in_dft's_HSE06": {"Si89": 0.55}, "Fermi levels at which our DFT code's HSE06 has it lowest of the charges that stayed at the defect, in eV over the valence edge of Si where that layer comes nearest, in a gap of 1.13 eV": [0.02, 0.88], "place": "0.7 Å into the Si from interface 1", "atoms_with_a_hole": [{"atom": "Si89", "which": "0.0 Å from the defect's centre", "place": "0.7 Å into the Si from interface 1", "bonds_angstrom": {"Si86": 2.319, "Si83": 2.323, "Si90": 2.38}, "bond_angles_degrees": [108, 110, 115], "iao_charge": -0.04, "size_check_eV": -0.01}, {"atom": "O101", "which": "3.2 Å from the defect's centre", "place": "1.4 Å into the amorphous SiO₂ from interface 1", "bonds_angstrom": {"Si240": 1.649, "Si90": 1.676}, "bond_angles_degrees": [131], "iao_charge": -0.89, "O 1s shift, eV": {"HSE06": -0.9, "r²SCAN": -0.91}, "change_eV": {"HSE06": -0.04, "r²SCAN": -0.05}, "size_check_eV": 0.0}], "near_atoms_angstrom": {"Si89": [0.0, 0.0, 0.0], "Si86": [-1.83, 0.98, -1.03], "Si83": [0.93, -1.78, -1.17], "Si90": [1.65, 1.67, 0.36], "O101": [1.7, 1.85, 2.03], "Si73": [-0.47, 2.32, -2.43], "Si74": [2.34, -0.46, -2.48], "O238": [0.0, 0.27, 3.46], "O203": [2.32, -0.55, 2.63], "Si240": [1.55, 0.73, 3.23], "Si82": [3.56, 0.89, -0.95], "Si81": [0.95, 3.54, -0.99], "Si78": [-3.11, -0.43, -2.44], "Si65": [0.91, 0.92, -3.76], "Si92": [2.13, -3.36, 0.08], "Si75": [-0.43, -3.13, -2.54], "Si94": [-3.49, 2.1, 0.28]}, "PBEsol's initial-state changes of the near atoms' lines, with no hole, eV": {"Si89 2p": 0.3, "Si86 2p": 0.09, "Si83 2p": 0.1, "Si90 2p": -0.04, "O101 1s": -0.03, "Si73 2p": 0.05, "Si74 2p": 0.05, "O238 1s": 0.02, "O203 1s": -0.01, "Si240 2p": -0.02, "Si82 2p": -0.01, "Si81 2p": -0.02, "Si78 2p": 0.02, "Si65 2p": 0.0, "Si92 2p": 0.02, "Si75 2p": 0.02, "Si94 2p": -0.01}}, {"charge": "−1", "net_spin_moment_mu_B": 0, "Fermi levels at which our DFT code's HSE06 has it lowest of the charges that stayed at the defect, in eV over the valence edge of Si where that layer comes nearest, in a gap of 1.13 eV": [0.88, 1.13], "place": "0.4 Å into the Si from interface 1", "new_bonds_angstrom": {"O198–Hf251": 2.47}, "broken_bonds_angstrom": {"O198–Hf242": 3.0}, "atoms_with_a_hole": [{"atom": "Si89", "which": "0.0 Å from the defect's centre", "place": "0.4 Å into the Si from interface 1", "bonds_angstrom": {"Si86": 2.345, "Si83": 2.35, "Si90": 2.396}, "bond_angles_degrees": [99, 101, 105], "iao_charge": -0.32, "Si 2p shift, eV": {"HSE06": -1.47, "r²SCAN": -1.43, "PBEsol": -1.27}, "parts_of_PBEsol's_shift_eV": {"initial_state": -1.2, "final_state": -0.07}, "change_eV": {"HSE06": -1.47, "r²SCAN": -1.46, "PBEsol": -1.25}, "parts_of_PBEsol's_change_eV": {"initial_state": -0.96, "final_state": -0.29}, "size_check_eV": 0.0}, {"atom": "O101", "which": "3.2 Å from the defect's centre", "place": "1.4 Å into the amorphous SiO₂ from interface 1", "bonds_angstrom": {"Si240": 1.636, "Si90": 1.703}, "bond_angles_degrees": [128], "iao_charge": -0.9, "O 1s shift, eV": {"HSE06": -1.41, "r²SCAN": -1.4, "PBEsol": -1.34}, "parts_of_PBEsol's_shift_eV": {"initial_state": -0.48, "final_state": -0.86}, "change_eV": {"HSE06": -0.55, "r²SCAN": -0.53, "PBEsol": -0.49}, "parts_of_PBEsol's_change_eV": {"initial_state": -0.47, "final_state": -0.02}, "size_check_eV": -0.02}], "near_atoms_angstrom": {"Si89": [0.0, 0.0, 0.0], "Si86": [-1.62, 1.08, -1.31], "Si83": [1.02, -1.56, -1.44], "Si90": [1.67, 1.72, 0.05], "O101": [1.82, 1.98, 1.73], "O238": [0.15, 0.44, 3.29], "O203": [2.45, -0.42, 2.39], "Si240": [1.68, 0.89, 2.93], "Si73": [-0.36, 2.46, -2.73], "Si74": [2.46, -0.33, -2.78], "O172": [-1.68, -1.54, 3.08], "O107": [-2.27, -2.92, 1.0], "Si92": [2.22, -3.18, -0.25], "Si82": [3.65, 1.04, -1.25], "Si94": [-3.33, 2.21, -0.07], "Si81": [1.07, 3.66, -1.28], "Si78": [-2.96, -0.27, -2.73]}, "PBEsol's initial-state changes of the near atoms' lines, with no hole, eV": {"Si89 2p": -0.96, "Si86 2p": -0.46, "Si83 2p": -0.44, "Si90 2p": -0.59, "O101 1s": -0.47, "O238 1s": -0.2, "O203 1s": -0.29, "Si240 2p": -0.25, "Si73 2p": -0.41, "Si74 2p": -0.41, "O172 1s": -0.18, "O107 1s": -0.25, "Si92 2p": -0.37, "Si82 2p": -0.4, "Si94 2p": -0.39, "Si81 2p": -0.41, "Si78 2p": -0.32}}], "agreement_of_the_functionals_on_the_changes": {"margin": 0.1, "all methods": {"on_each_atom's_sign": {"agree": 2, "disagree": 0, "too_close_to_tell": 1}, "on_each_pair's_order": {"agree": 3, "disagree": 0}}, "r²SCAN against HSE06": {"on_each_atom's_sign": {"agree": 2, "disagree": 0, "too_close_to_tell": 1}, "on_each_pair's_order": {"agree": 3, "disagree": 0}, "mean_difference": 0.00667, "mean_absolute_difference_as_percent_of_the_mean_size": 1.9, "mean_absolute_difference_in_changes_between_atoms_as_percent_of_their_mean_size": 2.1}, "PBEsol against HSE06": {"on_each_atom's_sign": {"agree": 2, "disagree": 0}, "on_each_pair's_order": {"agree": 1, "disagree": 0}, "mean_difference": 0.14, "mean_absolute_difference_as_percent_of_the_mean_size": 13.9, "mean_absolute_difference_in_changes_between_atoms_as_percent_of_their_mean_size": 17.4}}, "median minutes for one hole on 32 CPUs, with each functional starting from the last one's orbitals": {"PBEsol": 40.0, "r²SCAN": 14.7, "HSE06": 69.0}, "run_times": ["single points of the ground state in VASP, in PBEsol, then r²SCAN, then HSE06, 4 runs (286 to 287 atoms): 8,296 to 19,169 s each on 32 vCPUs (AMD EPYC).", "single points with a core hole in VASP, in PBEsol, then r²SCAN, then HSE06, 22 runs (286 to 287 atoms): 4,664 to 35,207 s each on 32 vCPUs (AMD EPYC, Intel Xeon).", "single points with a core hole in VASP, in PBEsol, then r²SCAN, 2 runs (286 atoms): 3,424 to 4,612 s each on 32 vCPUs (AMD EPYC).", "single points with a core hole and no empty bands in VASP, from PBEsol's ground state, in PBEsol, then r²SCAN (286 atoms): 2,427 s on 32 vCPUs (Intel Xeon)."]}